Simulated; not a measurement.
{"formula": "C10H13NO4", "space_group": "P-1", "property": "Bader charges", "method": {"name": "r²SCAN+rVV10, with Bader's analysis of the density", "program": "our DFT code", "known_error": "In our tests on over 100 crystals, our DFT code's and VASP's mean charges of an element differed by 0.01 e in the median, and by about 0.3 e at most, in perchlorates, where our DFT code's match a calculation with all the electrons."}, "notes": ["Sites are numbered by element in the order of the structure's list, and are given only where an element's atoms differ by 0.05 e or more.", "A Bader charge is not an oxidation state: in a salt it's usually smaller, and in an alloy it also counts how the atoms share the space.", "Our own script averages the atoms' charges, and gives any maximum of the density on a bond between two like atoms of a non-metal or metalloid to those atoms.", "The remaining notes are on the crystal's structure and ground state.", "In a crystal of molecules, the gap in r²SCAN+rVV10 was typically 35 to 45% narrower than by G₀W₀ in our tests."], "structure": {"cell": {"a": 5.323, "b": 8.801, "c": 10.173, "alpha": 92.8, "beta": 91.6, "gamma": 101.45}, "sites": [["C", "2i", 0.0164, 0.2424, 0.0508], ["C", "2i", 0.0412, 0.1013, 0.2532], ["C", "2i", 0.0434, 0.6724, 0.1598], ["C", "2i", 0.1426, 0.3487, 0.4738], ["C", "2i", 0.1408, 0.229, 0.1728], ["C", "2i", 0.2299, 0.8578, 0.0023], ["C", "2i", 0.2927, 0.7834, 0.1296], ["C", "2i", 0.3163, 0.2418, 0.4271], ["C", "2i", 0.3815, 0.331, 0.21], ["C", "2i", 0.4813, 0.2016, 0.5372], ["H", "2i", 0.0194, 0.2912, 0.5477], ["H", "2i", 0.0214, 0.3756, 0.3935], ["H", "2i", 0.0657, 0.2781, 0.7657], ["H", "2i", 0.0708, 0.5591, 0.1894], ["H", "2i", 0.2004, 0.9763, 0.0193], ["H", "2i", 0.258, 0.4556, 0.5191], ["H", "2i", 0.2747, 0.4198, 0.9794], ["H", "2i", 0.3567, 0.8703, 0.2096], ["H", "2i", 0.3776, 0.8648, 0.9296], ["H", "2i", 0.3587, 0.1352, 0.6073], ["H", "2i", 0.4453, 0.7191, 0.1142], ["H", "2i", 0.3847, 0.8668, 0.5011], ["H", "2i", 0.4125, 0.692, 0.4119], ["O", "2i", 0.1336, 0.0078, 0.7771], ["O", "2i", 0.1684, 0.0986, 0.3713], ["O", "2i", 0.4864, 0.3161, 0.3308], ["O", "2i", 0.5045, 0.4269, 0.1404], ["N", "2i", 0.1032, 0.3453, 0.9651]], "relaxed_in": "r²SCAN+rVV10", "starting_structure": "a measured one from the Crystallography Open Database"}, "values": {"mean_charges_e": {"C": 0.5, "H": 0.08, "O": -1.19, "N": -1.29}, "charges_of_unlike_sites_e": {"C1": 0.61, "C2": 1.56, "C3": 0.35, "C4": -0.03, "C5": -0.01, "C6": 0.03, "C7": 0.02, "C8": 0.94, "C9": 1.53, "C10": -0.02, "H1": 0.04, "H2": 0.04, "H3": 0.06, "H4": 0.04, "H5": 0.06, "H6": 0.04, "H7": 0.52, "H8": 0.05, "H9": 0.06, "H10": 0.09, "H11": 0.03, "H12": 0.05, "H13": 0.02, "O1": -1.23, "O2": -1.14, "O3": -1.14, "O4": -1.25}, "mean_basin_volumes_Å3": {"C": 7.7, "H": 6.0, "O": 16.0, "N": 12.6}}, "ground_state": {"method": "r²SCAN+rVV10", "program": "our DFT code", "energy_above_hull_meV_per_atom": 155, "magnetic_order": "none"}, "notes_on_the_results": {"notes": ["The remaining notes are on the crystal's structure and ground state.", "Its volume ends 9% smaller than in the measured structure from which it began. The calculation leaves out thermal and zero-point expansion."]}, "run_times": {"this_property": ["Our DFT code, r²SCAN+rVV10 single point with Bader charges (56 atoms, 84 k-points): 30 s on 16 vCPUs (AMD EPYC)."]}}